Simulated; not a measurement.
{"formula": "NiCl2·6H2O", "space_group": "C2/m", "property": "electric field gradients and quadrupole couplings", "method": {"name": "r²SCAN+U+rVV10 (U = 2.4 eV on Ni)", "program": "our DFT code", "known_error": "In our tests on 74 crystals, none a known magnet or with a U, 83 quadrupole couplings lay typically 10% from the measured ones, but small ones can be far off, and in four salts with nearly degenerate d orbitals Fe's Mössbauer splittings were mostly 1.6 to 3 times too large."}, "notes": ["The gradients are for atoms at rest. Vzz is the tensor's principal value of largest size. A coupling is the size of eQVzz/h, for the isotope's tabulated quadrupole moment Q (Stone, IAEA, INDC(NDS)-0833, 2021). A site's number counts its element's sites in the structure's order.", "The gradient at Ni is less sure than the known error says. In our repeats of gradients over 0.3 × 10²¹ V/m² that passed our other checks, our DFT code's and VASP's sizes differed by over a quarter at 17 of 48 sites of Ni and 12 of 44 of Ir, against 4% of all others.", "The gradients are those of the magnetic state, whose order, uneven filling of the orbitals or slight distortion can give a site a gradient or an asymmetry that the structure's symmetry forbids. Where it makes a site's atoms differ, the largest is given. An NQR line leaves out the hyperfine field of that order, which would split it.", "Our tests had no ²H. Where water or a CH₃, NH₃ or NH₄ group turns, a measured coupling is an average, and can be far smaller.", "The remaining notes are on the crystal's structure and ground state.", "In our tests on oxides of divalent Mn or Ni, the gap in r²SCAN with a U was mostly too narrow, by up to 1.8 eV.", "r²SCAN+U+rVV10 can choose the wrong magnetic order, or give one to a crystal that really has none."], "caution": "Some of these results are doubtful; see the notes after them.", "structure": {"cell": {"a": 10.215, "b": 6.965, "c": 6.415, "beta": 123.3}, "sites": [["Ni", "2a", 0, 0, 0], ["O", "4i", 0.2881, 0, 0.7079], ["O", "8j", 0.0353, 0.2012, 0.2612], ["H", "4i", 0.185, 0, 0.5531], ["H", "4i", 0.2716, 0, 0.8448], ["H", "8j", 0.0574, 0.2656, 0.7648], ["H", "8j", 0.1066, 0.3063, 0.2813], ["Cl", "4i", 0.277, 0, 0.1794]], "relaxed_in": "r²SCAN+U+rVV10 (U = 2.4 eV on Ni)", "starting_structure": "a measured one from the Crystallography Open Database"}, "values": {"sites": {"Ni": {"Vzz_1e21_V_per_m2": 3.57, "asymmetry": 0.04, "isotope": "61Ni", "quadrupole_coupling_size_MHz": 14.0, "highest_NQR_line_MHz": 6.99}, "O1": {"Vzz_1e21_V_per_m2": -13.1, "asymmetry": 0.81, "isotope": "17O", "quadrupole_coupling_size_MHz": 8.12, "highest_NQR_line_MHz": 2.21}, "O2": {"Vzz_1e21_V_per_m2": -12.9, "asymmetry": 0.74, "isotope": "17O", "quadrupole_coupling_size_MHz": 7.99, "highest_NQR_line_MHz": 2.21}, "H1": {"Vzz_1e21_V_per_m2": 3.83, "asymmetry": 0.13, "isotope": "2H", "quadrupole_coupling_size_MHz": 0.265, "highest_NQR_line_MHz": 0.207}, "H2": {"Vzz_1e21_V_per_m2": 3.51, "asymmetry": 0.12, "isotope": "2H", "quadrupole_coupling_size_MHz": 0.242, "highest_NQR_line_MHz": 0.189}, "H3": {"Vzz_1e21_V_per_m2": 3.75, "asymmetry": 0.11, "isotope": "2H", "quadrupole_coupling_size_MHz": 0.259, "highest_NQR_line_MHz": 0.201}, "H4": {"Vzz_1e21_V_per_m2": 3.02, "asymmetry": 0.13, "isotope": "2H", "quadrupole_coupling_size_MHz": 0.208, "highest_NQR_line_MHz": 0.163}, "Cl": {"Vzz_1e21_V_per_m2": 6.37, "asymmetry": 0.01, "Vzz_axis": "at 77° to the line to its nearest atom, an H", "isotope": "35Cl", "quadrupole_coupling_size_MHz": 12.6, "highest_NQR_line_MHz": 6.29}}}, "ground_state": {"method": "r²SCAN+U+rVV10", "program": "our DFT code", "energy_above_hull_meV_per_atom": 0, "magnetic_order": "antiferromagnetic"}, "notes_on_the_results": {"notes": ["By Löwdin's projections, Cl's p orbital along the axis of Vzz holds 1.82 electrons, and the two across it 1.91 each on average. These counts move charge from anions to cations, so they compare only between sites with like neighbours, and to about 0.03 electron. In our tests an imbalance of under 0.2 electron followed the gradient poorly.", "Where the asymmetry is near 1, Vzz's sign and axis say little."]}, "run_times": {"this_property": ["Our DFT code, r²SCAN+U+rVV10 single point with electric field gradients (42 atoms, 108 k-points, spin-polarised): 32 s on 16 vCPUs (AMD EPYC).", "Our DFT code, r²SCAN+U+rVV10 single point (42 atoms, 108 k-points, spin-polarised): 38 s on 16 vCPUs (AMD EPYC).", "Together these used 19 vCPU-minutes."]}}